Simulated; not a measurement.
{"formula": "Zr3NiPt2ZnAl2", "space_group": "Amm2", "property": "surface energy and work function", "of": {"face": "(0 1 1)", "terminations": ["half a plane of Zn, with ZrNiAl at 1.54 Å beneath it as cut", "half a plane of Zn, with Pt at 0.52 Å beneath it as cut"]}, "method": {"name": "r²SCAN on a slab", "program": "dft", "known_error": "In our r²SCAN tests, work functions were 0.2 eV too low on average and up to 0.7 (37 faces of 16 crystals), and five elements' mean surface energies within 21% of measurement; compounds' are untested."}, "notes": ["The slab has no spin, so any moment that Ni would take up at the face is left out.", "The surface stress is rough: in our test on one face of a metal, it went from 0.8 to 1.9 N/m with the mesh and the thickness.", "The cut leaves half of one plane on each side, and a face that ends in a whole plane can have very different values.", "The slab's two sides differ, so its energy and stress are their means, and any pair of numbers is in the order of the terminations.", "The slab is bare and stoichiometric. A learned potential (PET-OMat) chose its cut and starting positions, from which r²SCAN relaxed it, with its middle held. A reconstruction may have been missed, and no other thickness was tried.", "The values leave out spin–orbit coupling."], "structure": {"cell": {"a": 3.517, "b": 12.203, "c": 7.127}, "sites": [["Zr", "2a", 0, 0, 0], ["Zr", "4d", 0, 0.1959, 0.3925], ["Ni", "2a", 0, 0, 0.5992], ["Pt", "4e", 0.5, 0.1699, 0.0902], ["Zn", "2b", 0.5, 0, 0.3439], ["Al", "4e", 0.5, 0.1211, 0.718]], "relaxed_in": "r²SCAN", "starting_structure": "a calculated one from the Open Quantum Materials Database", "slab": {"atoms": 54, "thickness_A": 18.5, "surface_cell": {"a": 3.52, "b": 14.13, "gamma": 90.0}}}, "values": {"mean_surface_energy_J_per_m2": 2.06, "work_function_eV": [4.23, 4.49], "mean_tensile_surface_stress_averaged_over_directions_N_per_m": 0.9, "outer_atoms_move_out_from_slab_middle_A": [{"Zn": -0.32}, {"Zn": -0.08}]}, "ground_state": {"method": "r²SCAN", "program": "dft", "energy_above_hull_meV_per_atom": 0, "magnetic_order": "none"}, "notes_on_the_results": {"notes": ["The cut breaks 12.1 Zr–Zn (2.99 to 3.02 Å), 8.0 Zr–Al (3.05 Å), 8.0 Zr–Pt (2.80 Å), 4.0 Ni–Zn (2.53 Å), 4.0 Pt–Al (2.71 Å), 4.0 Pt–Zn (2.75 Å), 4.0 Zn–Al (3.05 Å), 4.0 Zr–Ni (2.81 Å) and 4.0 Zr–Zr (3.68 Å) bonds per nm², for the two new faces together.", "Another cut of this face gives 2.02 J/m², as the mean of its two sides."]}, "run_times": {"this_property": ["The learned potential PET-OMat, first guess at the structure, which DFT may not use (9 atoms): 10 s on 4 vCPUs (AMD EPYC).", "The learned potential PET-OMat, screening and relaxations of candidate slabs, 3 runs (at most 112 atoms): from 55 s (1 face) to 3.2 min (12 faces) on 16 vCPUs, summing to 5.1 min.", "r²SCAN relaxation in a fixed cell, 6 runs (cell with vacuum): from 49 s (27 atoms, 66 k-points, 5 steps) to 4.8 min (54 atoms, 33 k-points, 6 steps) on 16 vCPUs, summing to 15 min.", "r²SCAN single point, 11 runs: from 47 s (27 atoms, 128 k-points, cell with vacuum) to 4.9 min (54 atoms, 64 k-points, cell with vacuum) on 16 vCPUs, summing to 22 min.", "Together these used 11 vCPU-hours.", "These runs were for 6 cuts of its faces together."]}}